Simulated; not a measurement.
{"formula": "Au4InBi", "space_group": "F-43m", "property": "Mössbauer parameters", "of": {"nucleus": "197Au"}, "method": {"name": "r²SCAN", "program": "dft", "known_error": "Those of linear gold(I) were 11 to 38% too small, and those of square-planar gold(III) up to 1.9 mm/s off, most of all where the measured one is near zero."}, "notes": ["Spin–orbit coupling is left out, which can move the gradients at and beside Au, In and Bi. In our tests it moved some heavy elements' by next to nothing, and Bi's in Bi₂Se₃ by over half."], "structure": {"cell": {"a": 7.95}, "sites": [["Au", "16e", 0.6251, 0.6251, 0.6251], ["In", "4a", 0, 0, 0], ["Bi", "4c", 0.25, 0.25, 0.25]], "relaxed_in": "r²SCAN", "starting_structure": "a calculated one from the Alexandria database"}, "values": {"sites": {"Au": {"isomer_shift_mm_per_s": null, "quadrupole_splitting_mm_per_s": -2.7, "Vzz_1e21_V_per_m2": -25.4, "asymmetry": 0, "Vzz_axis": "along ⟨111⟩"}}}, "ground_state": {"method": "r²SCAN", "program": "dft", "energy_above_hull_meV_per_atom": 88, "magnetic_order": "none"}, "notes_on_the_results": {"notes": ["The parameters are for atoms at rest. Velocities are for the γ ray of 77.3 keV. The splitting has the sign of eQVzz, for the ground level's tabulated quadrupole moment Q of +547 mb (Stone, IAEA, INDC(NDS)-0833, 2021).", "At Au the isomer shift comes out as +0.42 mm/s.", "By Löwdin's projections in the DFT code, Au's d orbitals hold 9.74 electrons, and dxy + dx²−y² − (dxz + dyz)/2 − dz² is +0.01, with z along the axis of Vzz. These counts move charge from anions to cations, so they compare only between sites with like neighbours, and to about 0.03 electron. A positive imbalance makes Vzz more positive, but uneven p orbitals, which aren't counted, often outweigh it.", "The isomer shift is against a source in Pt, from the density at the nucleus by a straight line that is fitted to the measured shifts of 12 sites. It misses those by nearly a fifth of their range, so the shift isn't given as a value."]}, "run_times": {"this_property": ["r²SCAN single point with electric field gradients (6 atoms, 15×15×15 k-mesh): 62 s on 4 vCPUs (Intel Xeon).", "r²SCAN single point with electric field gradients on a coarser k-mesh as a check (6 atoms, 12×12×12 k-mesh): 30 s on 4 vCPUs (Intel Xeon).", "r²SCAN single point (6 atoms, 9×9×9 k-mesh): 12 s on 4 vCPUs (Intel Xeon).", "Together these used 6.9 vCPU-minutes."]}}